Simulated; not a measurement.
{"formula": "FeZr6Br14", "space_group": "Cmce", "property": "band gap under pressure", "method": {"name": "r²SCAN+rVV10, from cells of slightly less and more volume with the shape and atoms relaxed, at 0 K", "program": "dft", "known_error": "In our tests of r²SCAN on nine mostly stiff crystals without moments, the gap's dE/d ln V was on average 1.0 eV from the measured one and its dE/dP 7 meV per GPa, though a soft crystal's error per GPa can be many times that."}, "notes": ["The remaining notes are on the crystal's structure and ground state.", "The gap of a halide in r²SCAN+rVV10 is typically 25 to 35% too narrow, by our tests."], "caution": "Some of these results are doubtful; see the notes after them.", "values": {"gap_slope_with_pressure_meV_per_GPa": -20.0, "gap_slope_with_log_volume_eV": 0.48, "least_direct_gap_slope_with_log_volume_eV": 0.39, "hydrostatic_bulk_modulus_GPa": 24.0}, "structure": {"cell": {"a": 14.995, "b": 13.415, "c": 12.249}, "sites": [["Fe", "4a", 0, 0, 0], ["Zr", "8f", 0, 0.1497, 0.1089], ["Zr", "16g", 0.1175, 0.0707, 0.883], ["Br", "8d", 0.2543, 0, 0], ["Br", "8e", 0.25, 0.3434, 0.25], ["Br", "8f", 0, 0.1556, 0.7353], ["Br", "16g", 0.125, 0.0889, 0.2507], ["Br", "16g", 0.1249, 0.2456, 0.9916]], "relaxed_in": "r²SCAN+rVV10", "starting_structure": "a calculated one from the Materials Cloud three-dimensional crystals database, as copied in the data set Massive Atomic Diversity"}, "ground_state": {"method": "r²SCAN+rVV10", "program": "dft", "energy_above_hull_meV_per_atom": 0, "band_gap_eV": 1.57, "magnetic_order": "none"}, "notes_on_the_results": {"notes": ["With 2% less and more volume (steps of 0.02 in ln V), and the shape and atoms relaxed, the pressure changes by +0.52 and −0.44 GPa, which is a bulk modulus of 24.0 GPa. Each 1% of volume changes a by 0.31%, b by 0.43% and c by 0.26%.", "The r²SCAN+rVV10 gap changes by −12 meV when squeezed and by +7 meV when stretched, so dE/d ln V is 0.48 eV and dE/dP is −20.0 meV per GPa. The two sides differ, so that slope is rough.", "The least direct gap changes by −8 meV when squeezed and by +8 meV when stretched, so its dE/d ln V is 0.39 eV and its dE/dP is −16.3 meV per GPa.", "A slope of under 1 eV in the volume is within the method's error, so even its sign is unsure."]}, "run_times": {"this_property": ["r²SCAN+rVV10 relaxation in a fixed cell, 6 runs (42 atoms, 32 k-points): from 20 s (1 step) to 75 s (5 steps) on 16 vCPUs, summing to 5.2 min.", "r²SCAN+rVV10 single point with band energies, 3 runs (42 atoms, 8 k-points, bands at 13 k-points): 15 to 16 s each on 16 vCPUs (AMD EPYC), summing to 47 s.", "Together these used 96 vCPU-minutes."]}}